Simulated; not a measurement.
{"formula": "Ti2RuAl3", "space_group": "P6_3/mmc", "property": "plasma frequency and Fermi velocity", "method": {"name": "r²SCAN", "program": "The DFT code and BoltzTraP2 26.3.1", "known_error": "In our tests on 28 metals, its plasma frequencies missed the measured ones by 13% in the median and were mostly too high, most of all in the magnets Fe and FeSn, at 1.7 and 2.6 times the measured."}, "notes": ["BoltzTraP2 interpolated the bands from 105 irreducible k-points. The sums over the Fermi surface are at 300 K, without spin–orbit coupling. The plasma frequency is Drude's, unscreened. All electrons are taken to have one mean free path λ, which isn't calculated. Correlations that make electrons heavier are left out.", "These are the figures of the magnetic order that is given, and can change much with that order."], "caution": "The crystal's structure or ground state is in some doubt; see the notes after the results.", "values": {"plasma_frequency_eV": 2.7, "rms_fermi_velocity_1e5_m_per_s": 2.65, "resistivity_times_mean_free_path_1e-16_ohm_m2": 19.9, "lowest_plasma_frequency_eV": 1.87, "highest_plasma_frequency_eV": 3.87, "resistivity_times_mean_free_path_along_best_axis_1e-16_ohm_m2": 10.5, "resistivity_times_mean_free_path_along_worst_axis_1e-16_ohm_m2": 36.0, "spin_polarisation_of_current_percent": 20}, "structure": {"cell": {"a": 5.111, "c": 8.18}, "sites": [["Ti", "4f", "1/3", "2/3", 0.0561], ["Ru", "2a", 0, 0, 0], ["Al", "6h", 0.8323, 0.6646, 0.25]], "relaxed_in": "r²SCAN", "starting_structure": "a calculated one from the Alexandria database"}, "ground_state": {"method": "r²SCAN", "program": "dft", "energy_above_hull_meV_per_atom": 64, "magnetic_order": "ferromagnetic"}, "notes_on_the_results": {"notes": ["The plasma frequency is 1.87 eV in the ab plane and 3.87 along c, with a root mean square of 2.70.", "The resistivity times λ is 36.0 × 10⁻¹⁶ Ω m² in the ab plane and 10.5 along c, with a harmonic mean of 19.9.", "The mean plasma frequency is 2.09 eV for the majority spin and 1.71 eV for the minority spin, which add in squares. In these sums the two spins have 0.48 and 0.13 states per eV and atom, with root-mean-square velocities of 2.31 and 3.65 × 10⁵ m/s. With one relaxation time, the current's spin polarisation is 20%, in favour of the majority spin.", "The remaining notes are on the crystal's structure and ground state.", "DFT often gives a metal weak moments that the real one lacks, so this one's may not be real."]}, "run_times": {"this_property": ["r²SCAN single point with band energies, 3 runs (12 atoms, 600 k-points, spin-polarised): from 10 s (bands at 48 k-points) to 27 s (bands at 320 k-points) on 16 vCPUs (AMD EPYC), summing to 59 s.", "BoltzTraP2, band interpolation and Boltzmann transport, 2 runs (12 atoms, 17 bands): 4 s (48 irreducible k-points) and 5 s (105 irreducible k-points) on 4 vCPUs (AMD EPYC).", "Together these used 16 vCPU-minutes."]}}